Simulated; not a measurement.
{"formula": "Sr3Sn2Ge2", "space_group": "Immm", "property": "electric field gradients and quadrupole couplings", "method": {"name": "r²SCAN", "program": "dft", "known_error": "In our tests on 74 crystals, 83 quadrupole couplings of various elements lay typically 10% from the measured ones, and within 25% four times in five, though small ones can be far off."}, "notes": ["The gradients are for atoms at rest. Vzz is the tensor's principal value of largest size. A coupling is the size of eQVzz/h, for the isotope's tabulated quadrupole moment Q (Stone, IAEA, INDC(NDS)-0833, 2021). A site's number counts its element's sites in the structure's order.", "Spin–orbit coupling is left out, which can move the gradients at and beside Sn. In our tests it moved some heavy elements' by next to nothing, and Bi's in Bi₂Se₃ by over half."], "caution": "Some of these results are doubtful; see the notes after them.", "values": {"sites": {"Sr1": {"Vzz_1e21_V_per_m2": 0.97, "asymmetry": 0.76, "isotope": "87Sr", "quadrupole_coupling_size_MHz": 7.16, "highest_NQR_line_MHz": 1.14}, "Sr2": {"Vzz_1e21_V_per_m2": 1.96, "asymmetry": 0.72, "isotope": "87Sr", "quadrupole_coupling_size_MHz": 14.4, "highest_NQR_line_MHz": 2.3}, "Sn": {"Vzz_1e21_V_per_m2": -19.0, "asymmetry": 0.17}, "Ge": {"Vzz_1e21_V_per_m2": -10.7, "asymmetry": 0.02, "Vzz_axis": "along b", "isotope": "73Ge", "quadrupole_coupling_size_MHz": 50.7, "highest_NQR_line_MHz": 8.45}}}, "structure": {"cell": {"a": 4.447, "b": 4.91, "c": 19.744}, "sites": [["Sr", "2a", 0, 0, 0], ["Sr", "4j", 0.5, 0, 0.179], ["Sn", "4j", 0.5, 0, 0.3539], ["Ge", "4i", 0, 0, 0.4351]], "relaxed_in": "r²SCAN", "starting_structure": "a calculated one from the Alexandria database"}, "ground_state": {"method": "r²SCAN", "program": "dft", "energy_above_hull_meV_per_atom": 73, "magnetic_order": "none"}, "notes_on_the_results": {"notes": ["By Löwdin's projections, Ge's p orbital along the axis of Vzz holds 1.17 electrons, and the two across it 0.86 each on average. These counts move charge from anions to cations, so they compare only between sites with like neighbours, and to about 0.03 electron. In our tests such counts followed large changes of a gradient, but not always those of about 10%.", "At Sr1, Sr2 and Sn, a coarser mesh of k-points may change the gradient by up to a quarter, or by 0.04 × 10²¹ V/m² where it is small."]}, "run_times": {"this_property": ["r²SCAN single point with electric field gradients, 2 runs (7 atoms): 13 s (1,125 k-points) and 14 s (1,944 k-points) on 16 vCPUs (AMD EPYC).", "r²SCAN single point (7 atoms, 480 k-points): 23 s on 4 vCPUs (AMD EPYC).", "Together these used 8.7 vCPU-minutes."]}}